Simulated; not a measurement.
{"formula": "Zn2SnO4", "space_group": "P4_122", "property": "a dopant's or impurity's charge states, levels and formation energy", "of": {"defect": "Y on Sn's site"}, "series": ["Guests on Sn's site in Zn2SnO4 (P4_122)", "Y on Sn's site in different crystals"], "results": {"r²SCAN": {"method": {"name": "r²SCAN supercell at one k-point, searched from several starting structures in PBEsol, corrected for its size, and set against HSE06's band edges, with the energies of the states that are stable or nearly so from a larger supercell of 280 atoms", "program": "VASP 6.6.1 for the supercells and the alignment of the band edges, and our DFT code for the host's permittivities, gap in HSE06 and competing phases, with our own scripts for the search, the relaxations and the size correction", "known_error": "As it's run here, 23 levels of single acceptors were 0.20 eV from measured ones on average, or 48% of their mean depth, and mostly too deep. It gave no value for 1 more, which may be the harder ones. The tests of the method as it's run here weren't blind: the calculation, and our rules for which values count, were refined after results on those cases had been seen, though nothing was fitted to them. With earlier builds and no larger supercell, a blind test missed our pass mark on 15 acceptors, whose depths were 0.20 eV from measured ones on average (75% of the mean depth), and mostly too large. Localised holes have come out as much as 0.8 eV too deep, which for Zn in Ga₂O₃ was 108% of the measured depth. Formation energies were checked only for 8 interstitial 3d metals in Si, and were 0.43 eV (16%) from measured ones on average, and mostly too low.", "formation_energies": "They are VASP's, all raised by 0.08 eV, which is our DFT code's difference from it on single points at a charge of −1, each with its own elements. That is because VASP's PAW files here are lighter."}, "values": {"host_band_gap_in_HSE06_eV": 3.27, "stable_charges": [1, 0, -1], "transition_levels": [{"charges": "+1/0", "above_valence_band_eV": null, "below_conduction_band_eV": null}, {"charges": "0/-1", "rests_on": "the carrier's orbital in the distorted cell without it, which avoids self-interaction", "above_valence_band_eV": 0.95, "below_conduction_band_eV": 2.32, "kind": "hole localised at the defect"}], "formation_energy_with_fermi_level_at_valence_band_top_eV": {"+1": -2.43, "0": -2.05, "-1": -1.1}, "formation_energy_with_fermi_level_in_mid_gap_eV": -2.74, "growth_for_these_energies": {"chemical_potentials_from_elements_at_0_K_eV": {"Y": 0.0, "Sn": 0.0}}, "unpaired_electrons": {"+1": 0, "0": 1, "-1": 0}, "further_charges_may_be_stable": true}, "bader_charges": {"method": "Bader's partition of r²SCAN's density in our DFT code, on VASP's structures and spins, in units of e. They are usually much smaller than formal charges.", "by_the_cell's_charge": {"+1": {"guest": 2.19, "atom_that_it_replaces": 2.53, "nearest_neighbours": [{"element": "O", "count": 6, "mean_charge": -1.14, "in_the_perfect_crystal": -1.31}]}, "−1": {"guest": 2.2, "atom_that_it_replaces": 2.53, "nearest_neighbours": [{"element": "O", "count": 6, "mean_charge": -1.35, "in_the_perfect_crystal": -1.31}]}}}, "second_code": {"method": "Our DFT code repeated the stable states in r²SCAN as single points on VASP's structures and spins, with its own PAW files and its own energies of the elements. It then searched each for a lower electronic state, with the spin free and the atoms held. The structures, the band edges, any change in a larger supercell and any hydrogen-like estimate are taken from the first calculation, so those aren't checked. For a localised carrier only the closed shell at its structure was repeated, since its energy is taken from that.", "levels_above_valence_band": {"(0/−1)": {"VASP_eV": 0.95, "dft_eV": 0.93, "difference_as_percent_of_the_gap": -0.7}}, "formation_energy_from_the_elements_in_mid_gap": {"VASP_eV": -2.82, "dft_eV": -2.74, "difference_as_percent": 2.8}, "search_by_charge": {"+1": "It found no state more than 0.05 eV lower.", "−1": "It found no state more than 0.05 eV lower."}}}, "HSE06": {"method": {"name": "HSE06 supercell at one k-point, with the atoms relaxed from where r²SCAN left them after a search in PBEsol, and also from where the other hybrid did, and corrected for its size, with r²SCAN's changes of energy in a larger supercell of 280 atoms", "program": "Our DFT code, after the semilocal runs in VASP 6.6.1, with our own scripts for the search, the relaxations and the size correction", "known_error": "As it's run here, 22 levels of single acceptors were 0.12 eV from measured ones on average, or 29% of their mean depth. It gave no value for 2 more, which may be the harder ones. The tests of the method as it's run here weren't blind: the calculation, and our rules for which values count, were refined after results on those cases had been seen, though nothing was fitted to them. It usually binds a localised hole less deeply than the study in r²SCAN does."}, "values": {"host_band_gap_eV": 3.31, "stable_charges": [1, -1], "transition_levels": [{"charges": "+1/-1", "above_valence_band_eV": 0.8, "below_conduction_band_eV": 2.51}], "further_charges_may_be_stable": true}}, "DD-RSH-CAM": {"method": {"name": "DD-RSH-CAM supercell at one k-point, with the atoms relaxed from where r²SCAN left them after a search in PBEsol, and also from where the other hybrid did, and corrected for its size, with r²SCAN's changes of energy in a larger supercell of 280 atoms", "program": "Our DFT code, after the semilocal runs in VASP 6.6.1, with our own scripts for the search, the relaxations and the size correction", "known_error": "As it's run here, 20 levels of single acceptors were 0.53 eV from measured ones on average, or 122% of their mean depth, and mostly too deep. We count that as a miss. It gave no value for 4 more, which may be the harder ones. The tests of the method as it's run here weren't blind: the calculation, and our rules for which values count, were refined after results on those cases had been seen, though nothing was fitted to them. Localised holes have come out over 1 eV too deep, which for Li in MgO is over 150% of the measured depth."}, "values": {"host_band_gap_eV": 4.78, "stable_charges": [1, -1], "further_charges_may_be_stable": true, "transition_levels": [{"charges": "+1/-1", "above_valence_band_eV": 1.89, "below_conduction_band_eV": 2.88}]}}}, "formation_energy_from_the_elements_in_mid_gap": {"about": "The guest comes from its element at 0 K, and any atom that it replaces returns to its own, so no compound limits their chemical potentials. The Fermi level is in the middle of HSE06's gap, and each method has its own lowest charge there. The elements have r²SCAN's structures and magnetic orders in each method, but for weak moments and moves worth under 0.05 eV, and any change that r²SCAN found in a larger supercell is added in each. Unless it's noted otherwise, the r²SCAN and rev-vdW-DF2 values are VASP's, shifted by our DFT code's difference from it on single points in r²SCAN. The HSE06 value comes from the same code and supercells as its levels, with no dispersion forces. The rev-vdW-DF2 value comes from single points in VASP on r²SCAN's structures and spins, at each charge within 0.5 eV of the lowest in r²SCAN. HSE06's and rev-vdW-DF2's formation energies haven't been checked against measurements. HSE06's value rests on elemental Y, and a hybrid is poorly suited to a metal with partly filled d bands.", "r²SCAN": {"program": "VASP, shifted towards our DFT code", "charge": -1, "energy_eV": -2.74}, "HSE06": {"program": "our DFT code", "charge": -1, "energy_eV": -2.82, "by_charge_with_fermi_level_at_valence_band_top_eV": {"+1": -2.76, "−1": -1.17}}, "rev-vdW-DF2": {"program": "VASP, shifted towards our DFT code", "charge": -1, "energy_eV": -2.64}, "agreement": {"on_the_sign": "they agree", "spread_eV": 0.18, "spread_as_percent_of_the_mean_size": 7}}, "explaining_quantities": {"about": "These are for the first supercell, and the charges that came out stable, except those whose energy is only an estimate. Each functional relaxes from the last one's structure, and stops once it's predicted to gain under 8 meV more (16 in r²SCAN, after its first step), so distances may be a few hundredths of an Å off its own minimum, or still the last one's. One k-point can split bonds that should be equal, by as much as 6% for a soft centre in a narrow gap, and so a splitting of that size doesn't show a real distortion. A guest's move off its site may be false too. Orbitals are Kohn–Sham ones at the supercell's one k-point, which misses the band edges, and count from that functional's own valence-band top with no correction for the cell's charge, so they aren't transition levels. The nearest atoms needn't all be bonded.", "host_band_edges_on_r²SCAN's_structure_with_the_mean_potentials_aligned": {"r²SCAN": {"valence_band_top_eV": 0.0, "conduction_band_bottom_eV": 2.01}, "HSE06": {"valence_band_top_eV": -0.96, "conduction_band_bottom_eV": 2.31}}, "host_static_permittivity_in_r²SCAN_principal_values": [10.9, 10.9, 10.9], "r²SCAN": {"moments_and_shares": "within VASP's atomic spheres", "nearest_atoms_of_the_replaced_atom_Å": {"O": [2.04, 2.04, 2.08, 2.08, 2.11, 2.11]}, "by_charge": {"+1": {"nearest_atoms_Å": {"O": [2.17, 2.17, 2.23, 2.23, 2.23, 2.23]}, "guest_off_its_site_Å": 0.29, "largest_move_of_a_host_atom_Å": 0.86, "the_cell's_moment_μB": 0, "highest_filled_orbital": {"eV": -0.02, "percent_on_the_guest": 0}, "lowest_empty_orbital": {"eV": 2.7, "percent_on_the_guest": 1}}, "0": {"nearest_atoms_Å": {"O": [2.15, 2.21, 2.22, 2.26, 2.27, 2.29]}, "guest_off_its_site_Å": 0.09, "largest_move_of_a_host_atom_Å": 0.27, "percent_of_the_trapped_carrier_on_the_guest": 1}, "-1": {"nearest_atoms_Å": {"O": [2.18, 2.18, 2.25, 2.25, 2.31, 2.31]}, "guest_off_its_site_Å": 0.11, "largest_move_of_a_host_atom_Å": 0.22, "the_cell's_moment_μB": 0, "highest_filled_orbital": {"eV": 0.16, "percent_on_the_guest": 1}, "lowest_empty_orbital": {"eV": 2.84, "percent_on_the_guest": 0}}}}, "HSE06": {"moments_and_shares": "Hirshfeld's and Voronoi's, in our DFT code", "nearest_atoms_of_the_replaced_atom_Å": {"O": [2.03, 2.03, 2.07, 2.07, 2.1, 2.1]}, "by_charge": {"+1": {"nearest_atoms_Å": {"O": [2.21, 2.21, 2.22, 2.22]}, "guest_off_its_site_Å": 0.26, "largest_move_of_a_host_atom_Å": 0.88, "the_cell's_moment_μB": 0, "highest_filled_orbital": {"eV": 0.01, "percent_on_the_guest": 0}, "lowest_empty_orbital": {"eV": 4.0, "percent_on_the_guest": 0}}, "-1": {"nearest_atoms_Å": {"O": [2.22, 2.22, 2.29, 2.29]}, "guest_off_its_site_Å": 0.1, "largest_move_of_a_host_atom_Å": 0.2, "the_cell's_moment_μB": 0, "highest_filled_orbital": {"eV": 0.19, "percent_on_the_guest": 0}, "lowest_empty_orbital": {"eV": 4.13, "percent_on_the_guest": 0}}}}, "DD-RSH-CAM": {"moments_and_shares": "Hirshfeld's and Voronoi's, in our DFT code", "nearest_atoms_of_the_replaced_atom_Å": {"O": [2.01, 2.02, 2.06, 2.06, 2.09, 2.09]}, "by_charge": {"+1": {"nearest_atoms_Å": {"O": [2.15, 2.15, 2.2, 2.2, 2.21, 2.21]}, "guest_off_its_site_Å": 0.24, "largest_move_of_a_host_atom_Å": 0.89, "the_cell's_moment_μB": 0, "highest_filled_orbital": {"eV": 0.06, "percent_on_the_guest": 0}, "lowest_empty_orbital": {"eV": 5.49, "percent_on_the_guest": 0}}, "-1": {"nearest_atoms_Å": {"O": [2.15, 2.15, 2.22, 2.22, 2.29, 2.29]}, "guest_off_its_site_Å": 0.09, "largest_move_of_a_host_atom_Å": 0.2, "the_cell's_moment_μB": 0, "highest_filled_orbital": {"eV": 0.23, "percent_on_the_guest": 0}, "lowest_empty_orbital": {"eV": 5.63, "percent_on_the_guest": 0}}}}}, "structure": {"host": {"relaxed_in": "r²SCAN", "relaxed_by": "our DFT code", "cell": {"a": 6.133, "c": 8.615}, "sites": [["Zn", "4a", 0, 0.225, 0], ["Zn", "4c", 0.2538, 0.2538, 0.375], ["Sn", "4b", 0.5, 0.2339, 0], ["O", "8d", 0.0103, 0.2554, 0.7561], ["O", "8d", 0.2574, 0.4776, 0.9901]], "starting_structure": "a calculated one from the Alexandria database"}, "defect_in_r²SCAN": {"supercell_vectors_Å": [[6.133, 6.133, -8.615], [6.133, -6.133, -8.615], [-6.133, 6.133, -8.615]], "the_16_nearest_atoms_from_the_guest_by_charge_Å": {"+1": [["O", -1.71, 1.33, -0.17], ["O", 1.71, 1.33, 0.16], ["O", -0.75, -2.1, -0.03], ["O", 0.77, -2.1, 0.02], ["O", 0.22, -0.12, 2.22], ["O", -0.2, -0.12, -2.22], ["Sn", -1.67, 1.37, -2.26], ["Sn", 1.68, 1.37, 2.25], ["Zn", -3.17, -0.13, -0.1], ["Zn", 3.18, -0.13, 0.08], ["Zn", -1.55, -1.7, -2.23], ["Zn", 1.57, -1.7, 2.23], ["Zn", -1.53, 2.9, 1.09], ["Zn", 1.54, 2.9, -1.1], ["Zn", -1.47, -0.17, 3.27], ["Zn", 1.49, -0.17, -3.28]], "0": [["O", 1.63, -1.41, 0.07], ["O", 0.19, 0.24, 2.19], ["O", -1.68, -1.43, -0.22], ["O", -0.26, 0.15, -2.23], ["O", 1.58, 1.63, 0.08], ["O", -1.61, 1.62, -0.14], ["Zn", 3.05, 0.03, -0.02], ["Zn", 1.72, -1.34, 2.14], ["Zn", -1.68, -1.34, -2.21], ["Zn", -3.1, 0.07, -0.06], ["Sn", 1.64, 1.72, 2.13], ["Sn", -1.68, 1.73, -2.19], ["Zn", -1.55, -2.97, 1.04], ["Zn", 1.56, -2.95, -1.09], ["Zn", -1.49, 0.23, 3.23], ["Zn", 1.47, 0.2, -3.28]], "-1": [["O", 1.67, -1.4, 0.1], ["O", -1.67, -1.4, -0.1], ["O", 0.2, 0.26, 2.22], ["O", -0.2, 0.26, -2.22], ["O", -1.61, 1.66, -0.11], ["O", 1.61, 1.66, 0.11], ["Zn", 3.06, 0.06, 0.01], ["Zn", -3.06, 0.06, -0.01], ["Zn", 1.71, -1.31, 2.17], ["Zn", -1.72, -1.32, -2.17], ["Sn", 1.64, 1.74, 2.16], ["Sn", -1.65, 1.74, -2.16], ["Zn", 1.55, -2.93, -1.07], ["Zn", -1.55, -2.93, 1.07], ["Zn", 1.47, 0.24, -3.24], ["Zn", -1.48, 0.24, 3.25]]}}}, "notes": {"on all the methods": ["Charges from +1 to −1 were calculated, in a supercell of 112 atoms whose images lie 12.2 Å apart. There, at one mean-value k-point, away from Γ, VASP relaxed 34 defect structures with PBEsol, and then, with r²SCAN, the best at each charge that the defect held. A relaxation stops, often at its first step in the second functional, once it is predicted to gain under 4 meV more in the first or 8 meV in the second (16 after its first step), and that gain is counted. One that runs out of steps may have up to 50 meV left. The size correction (after Kumagai and Oba) uses a static permittivity of 10.9. Of the structures in PBEsol, 16 began from random distortions, at charges of +1 and −1, and twelve of these came to no usable end. Where PBEsol left other forms near the best there, the lowest few were relaxed in r²SCAN too. That stage found no clearly lower state that is counted.", "This Y has no valence electron left to give once the defect's charge is −1, so at +1 the further holes are on the host's atoms.", "Only the nearest neighbours are listed, so longer bonds may be left out.", "Every value leaves out spin–orbit coupling, which in r²SCAN hardly changes the host's gap.", "The host was relaxed with its symmetry kept. On a coarser k-mesh that both codes took, VASP's gap with the supercell's PAW files differs from our DFT code's in HSE06 by −0.052 eV (−1.6%), and in DD-RSH-CAM by −0.070 eV (−1.5%). The conduction-band bottom is set by our DFT code's gap, so depths below it from VASP's cells would change by as much against VASP's own.", "DD-RSH-CAM's share of exact exchange comes from the electronic permittivity in r²SCAN, and wasn't made self-consistent. Fitted to the screening in the random-phase approximation on r²SCAN's bands, its inverse range is 1.46 Å⁻¹.", "The search can still miss a lower structure. In 91 settled defects of a random sample, twelve further random starting structures at each charge that they held lowered the least energy at some Fermi level by over 0.1 eV in 11, in r²SCAN's first supercell. The median of those falls was 0.4 eV (17% of the gap), and the largest 1.9 eV. Counting unstable charges too, 27 of 424 states fell by over 0.1 eV. This record's values include no such further random structures.", "To scale any error here, 0.1 eV is 3.1% of this crystal's gap in HSE06. The tests and other runs of ours that the methods' notes cite mostly used earlier builds of the programs."], "on r²SCAN": ["Aligned by the mean electrostatic potential, HSE06's valence-band top lies 0.96 eV below r²SCAN's, and its conduction-band bottom 0.30 eV above r²SCAN's, whose gap is 2.01 eV with the supercell's settings. Unless it is said below, a deep level stays put while those edges move, so its depth changes by that edge's shift.", "With r²SCAN, VASP also relaxed the states that are stable or nearly so in a larger supercell, of 280 atoms whose images lie 16.2 Å apart, and corrected them likewise. That changed their energies by −0.04 eV at +1, +0.03 eV at 0 with the hole trapped and −0.03 eV at −1. The results include those changes, while the structures and the relaxation that follows a capture are the first cell's. Any other charge takes the change of the nearest one that was repeated without a trapped carrier. Counting from the valence-band top, the first cell alone gave (+1/0) unsettled at 0.31 eV; (0/−1) at 1.01 eV.", "The level (+1/0) isn't settled, since if the localised hole comes out too deep, it comes out too near the valence band. The crossing (+1/−1) doesn't depend on that, and lies 0.67 eV above the valence-band top. At the level (0/−1) the hole is localised on and around one Zn (one with 6 O neighbours). Its energy is taken from the orbital that it empties, in the distorted cell with that orbital filled, since r²SCAN would spread it out, and moves with the valence-band top from r²SCAN to HSE06.", "At a charge of −1, it has 6 O at 2.18 to 2.31 Å, where Sn had 6 O at 2.03 to 2.11 Å. At a charge of +1, it has 6 O at 2.17 to 2.23 Å, where Sn had 6 O at 2.03 to 2.11 Å, and lies 0.3 Å off the site, and 2 O atoms have moved 0.9 Å off their sites, and two O have formed a bond of 1.52 Å. At a charge of 0 the defect has the localised hole. 29% of its orbital is on one Zn, with 55% in all on four O nearby. The Zn's 6 bonds to O, of 2.05 to 2.26 Å, change by between −0.13 and +0.02 Å.", "The following capture's numbers are only for information, and aren't settled, since the carrier is loosely trapped, and in an earlier test in GaN such a one's emission came out 0.8 eV too low, or 23% of its gap. At a charge of 0 the defect can capture an electron from the conduction-band bottom, which frees 2.32 eV. The atoms then move, by 1.5 amu^½ Å in mass-weighted distance, and give 0.68 eV to phonons, so the emission peaks at 1.64 eV. Of that relaxation, 0.26 eV is the correction for the cell's size, mostly for the ions' polarisation beyond it. The motion and its forces are only those within the cell. By the forces that set off that motion, the phonons' mean energy is 62 meV, and so the Huang–Rhys factor is 11. That makes the band 0.48 eV wide at half its height in the cold, and 0.53 eV at 300 K. The two states' parabolas cross 1.00 eV up, which is the classical barrier to capture without light. Any error in HSE06's gap passes into these energies.", "By this method a hole also traps itself in the perfect crystal, by 0.42 eV, so no more than the rest of its depth binds it to the defect.", "These numbers aren't settled, and are only for information. Counted from the valence-band top, the runs put the level (+1/0) at 0.38 eV.", "In GaN, two holes that spread as far over their neighbours as this one still came out about 0.2 eV too deep, or 6% of its gap, in the larger supercell. The charge 0 is stable by only 0.29 eV, which is within this method's error, so it may not be stable at all. Where Y has a partly filled d shell, its levels are less sure, since r²SCAN misplaces such a shell. HSE06 often makes so wide a gap too narrow, by a few tenths of an eV or, in the widest, by over 2 eV, so levels may lie further from one edge or both than is given, and one just inside the true gap may be missed. The edges' error also passes into the formation energies of charged states, and of those with a shallow or localised carrier.", "The search didn't go past a charge of +1, at which two O are bonded to each other. Such a state can often take a further hole, so a higher charge may be stable.", "The formation energies count from the elements at 0 K, and not from a real growth, since a compound that limits that is held out so that predictions can be checked on it. So they don't tell how readily the defect forms, and may be below zero.", "Between the charges +1 and −1 this Y's Bader charge changes by only 0.01 e, so the carriers that make that difference probably lie mostly on the host's atoms."], "on HSE06": ["Our DFT code then relaxed the perfect cell and five of the defect's structures in HSE06, on the same lattice. The perfect cell's atoms moved by up to 0.02 Å, which gained 0.13 eV, and the defect's structures were given the same moves beforehand. The valence-band top and the gap of 3.31 eV are HSE06's by our DFT code for the crystal's own cell, whose atoms were relaxed likewise, but on a k-mesh and with its symmetry kept. That widened the gap by 0.04 eV.", "At each structure's end our DFT code searched for a lower electronic state, with the net spin free. The atoms were held in that search, so it can miss a state that is lower only once they have moved. For the states that count it found none more than 0.03 eV lower.", "At a charge of 0 the defect was also relaxed from the structure and spin that it has in DD-RSH-CAM, which gave no clearly lower state that it holds tightly.", "With r²SCAN, VASP also relaxed the states that are stable or nearly so in a larger supercell, of 280 atoms whose images lie 16.2 Å apart, and corrected them likewise. That changed their energies by −0.04 eV at +1, +0.03 eV at 0 and −0.03 eV at −1. HSE06 wasn't run in that cell, and its energies at those charges are given the same changes. Any other charge takes the change of the nearest one that was repeated without a trapped carrier. Where its own hole is spread and not trapped, that state takes the change of the one without it.", "As the Fermi level rises through the gap, the defect's charge goes from +1 to −1. (+1/−1) lies 0.80 eV above the valence-band top and 2.51 eV below the conduction-band bottom. It takes more than one electron at once (negative U), and there the charge 0 lies 0.22 eV higher.", "Counting from the valence-band top, the study from r²SCAN's energies, in HSE06's gap of 3.27 eV on r²SCAN's structure, has (+1/0) unsettled at 0.38 eV; (0/−1) at 0.95 eV. That study's energy at a charge of 0 isn't plain r²SCAN's, whose self-interaction tends to spread a carrier. The trapped hole's energy is taken from its orbital, as calculated in the same structure without that carrier.", "The defect's own relaxation in HSE06 gained 0.05 eV at +1, 0.06 eV at 0 and 0.02 eV at −1. With self-interaction taken out, the study in r²SCAN traps a hole 0.95 eV from the valence-band top, at a charge of 0. Methods can differ by half an eV or more on such a carrier, even on one structure.", "The following capture's numbers are only for information, and aren't settled, since one of its two states isn't counted as stable. At a charge of 0 the defect can capture an electron from the conduction-band bottom, which frees 2.73 eV. The atoms then move, by 1.9 amu^½ Å in mass-weighted distance, and give 0.76 eV to phonons, so the emission peaks at 1.96 eV. Of that relaxation, 0.26 eV is the correction for the cell's size, mostly for the ions' polarisation beyond it. The motion and its forces are only those within the cell. By the forces that set off that motion, the phonons' mean energy is 55 meV, and so the Huang–Rhys factor is 14. That makes the band 0.48 eV wide at half its height in the cold, and 0.55 eV at 300 K. The two states' parabolas cross 1.3 eV up, which is the classical barrier to capture without light. Any error in HSE06's gap passes into these energies. This capture is at the level (0/−1), 0.58 eV above the valence-band top and 2.73 eV below the conduction-band bottom. That isn't among the levels above, since the state at a charge of 0 misses being stable by 0.22 eV where it comes nearest. In that state, with one unpaired electron and 70% of the atoms' spin on two O, it has 6 O at 2.14 to 2.27 Å, where Sn had 6 O at 2.02 to 2.10 Å.", "HSE06 often makes so wide a gap too narrow, by a few tenths of an eV or, in the widest, by over 2 eV, so levels may lie further from one edge or both than is given, and one just inside the true gap may be missed.", "The search didn't go past a charge of +1, at which two O are bonded to each other. Such a state can often take a further hole, so a higher charge may be stable."], "on DD-RSH-CAM": ["Our DFT code then relaxed the perfect cell and five of the defect's structures in DD-RSH-CAM, on the same lattice. The perfect cell's atoms moved by up to 0.04 Å, which gained 0.55 eV, and the defect's structures were given the same moves beforehand. The valence-band top and the gap of 4.78 eV are DD-RSH-CAM's by our DFT code for the crystal's own cell, whose atoms were relaxed likewise, but on a k-mesh and with its symmetry kept. That widened the gap by 0.08 eV. DD-RSH-CAM's share of exact exchange falls from 100% at short range to 24% at long range, which is the inverse of the crystal's electronic permittivity, and is half way between at 0.3 Å.", "At each structure's end our DFT code searched for a lower electronic state, with the net spin free. The atoms were held in that search, so it can miss a state that is lower only once they have moved. For the states that count it found none more than 0.03 eV lower.", "At a charge of 0 the defect was also relaxed from the structure and spin that it has in HSE06, which gave no clearly lower state that it holds tightly.", "With r²SCAN, VASP also relaxed the states that are stable or nearly so in a larger supercell, of 280 atoms whose images lie 16.2 Å apart, and corrected them likewise. That changed their energies by −0.04 eV at +1, +0.03 eV at 0 and −0.03 eV at −1. DD-RSH-CAM wasn't run in that cell, and its energies at those charges are given the same changes. Any other charge takes the change of the nearest one that was repeated without a trapped carrier. Where its own hole is spread and not trapped, that state takes the change of the one without it.", "As the Fermi level rises through the gap, the defect's charge goes from +1 to −1. (+1/−1) lies 1.89 eV above the valence-band top and 2.88 eV below the conduction-band bottom. It takes more than one electron at once, but there the charge 0 lies 0.02 eV higher, so near that a negative U isn't shown.", "Counting from the valence-band top, the study from r²SCAN's energies, in HSE06's gap of 3.3 eV, has (+1/0) unsettled at 0.38 eV; (0/−1) at 0.95 eV. That puts (0/−1) 2.32 eV below HSE06's conduction-band bottom. That study's energy at a charge of 0 isn't plain r²SCAN's, whose self-interaction tends to spread a carrier. The trapped hole's energy is taken from its orbital, as calculated in the same structure without that carrier.", "At a charge of −1, it has 6 O at 2.15 to 2.29 Å, where Sn had 6 O at 2.01 to 2.09 Å. At a charge of +1, it has 6 O at 2.15 to 2.21 Å, where Sn had 6 O at 2.01 to 2.09 Å, and 2 O atoms have moved 0.9 Å off their sites, and two O have formed a bond of 1.46 Å.", "The defect's own relaxation in DD-RSH-CAM gained 0.08 eV at +1, 0.65 eV at 0 and 0.02 eV at −1. With self-interaction taken out, the study in r²SCAN traps a hole 0.95 eV from the valence-band top, at a charge of 0. Methods can differ by half an eV or more on such a carrier, even on one structure.", "The following capture's numbers are only for information, and aren't settled, since one of its two states isn't counted as stable. At a charge of 0 the defect can capture an electron from the conduction-band bottom, which frees 2.90 eV. The atoms then move, by 3.8 amu^½ Å in mass-weighted distance, and give 1.56 eV to phonons, so the emission peaks at 1.34 eV. Of that relaxation, 0.29 eV is the correction for the cell's size, mostly for the ions' polarisation beyond it. The motion and its forces are only those within the cell. By the forces that set off that motion, the phonons' mean energy is 43 meV, and so the Huang–Rhys factor is 36. That makes the band 0.61 eV wide at half its height in the cold, and 0.74 eV at 300 K. The two states' parabolas cross 0.29 eV up, which is the classical barrier to capture without light. Any error in DD-RSH-CAM's gap passes into these energies. This capture is at the level (0/−1), 1.88 eV above the valence-band top and 2.90 eV below the conduction-band bottom. That isn't among the levels above, since the state at a charge of 0 misses being stable by 0.02 eV where it comes nearest. In that state, with one unpaired electron and 87% of the atoms' spin on one O, it has 6 O at 2.13 to 2.32 Å, where Sn had 6 O at 2.01 to 2.09 Å.", "In our tests on oxides of Zn, Cd or main-group metals, DD-RSH-CAM's gap was usually wider than the measured one, in nine of them by 0.7 eV on average. So this gap may be too wide, and levels may lie nearer one edge or both than is given."]}, "run_times": ["HSE06 single point, with a search for lower states, in our DFT code (112 atoms): 18 s on one H100.", "HSE06 relaxation, with a search for lower states, in our DFT code (112 atoms): 21 s on one H200.", "HSE06 band edges of the host in our DFT code (28 atoms): 30 s on 16 vCPUs (AMD EPYC).", "HSE06 relaxation of the host's own cell in our DFT code (28 atoms): 87 s on 8 vCPUs (AMD EPYC).", "HSE06 band edges of the host in our DFT code (28 atoms): 61 s on 8 vCPUs (AMD EPYC).", "HSE06 relaxation, with a search for lower states, in our DFT code, 5 runs (112 atoms): 370 to 3,864 s each on 16 vCPUs (AMD EPYC, Intel Xeon).", "DD-RSH-CAM single point, with a search for lower states, in our DFT code, 2 runs (112 atoms): 210 to 419 s each on 16 vCPUs (AMD EPYC).", "DD-RSH-CAM relaxation, with a search for lower states, in our DFT code, 6 runs (112 atoms): 544 to 4,546 s each on 16 vCPUs (AMD EPYC, Intel Xeon).", "DD-RSH-CAM band edges of the host in our DFT code (28 atoms): 41 s on 16 vCPUs (AMD EPYC).", "DD-RSH-CAM relaxation of the host's own cell in our DFT code (28 atoms): 169 s on 8 vCPUs (Intel Xeon).", "DD-RSH-CAM band edges of the host in our DFT code (28 atoms): 123 s on 8 vCPUs (AMD EPYC).", "HSE06 single point, with a search for lower states, in our DFT code (112 atoms): 144 s on 16 vCPUs (AMD EPYC).", "HSE06 single point of a reference in our DFT code, 2 runs (2 atoms): 22 to 32 s each on 8 vCPUs (AMD EPYC).", "r²SCAN single point, with a search for lower states, in our DFT code, 4 runs (112 atoms): 42 to 63 s each on 16 vCPUs (AMD EPYC, Intel Xeon).", "r²SCAN single point of a reference in our DFT code, 2 runs (2 atoms): 3 to 11 s each on 8 vCPUs (AMD EPYC, Intel Xeon)."]}